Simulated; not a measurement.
{"formula": "Pr6MoO12", "space_group": "R-3", "property": "relaxed structure and formation energy", "method": {"name": "r²SCAN", "program": "our DFT code", "known_error": "On compounds of trivalent lanthanides with 4f in the core in our tests, it missed measured volumes by 1.5% and five formation enthalpies by 0.1 eV per atom on average. Its competing phases and elements may have used any of our builds. Put on one zero, their energies agreed within 0.13 meV per atom in nine of ten, but about one magnetic run in fifty ended in another state."}, "notes": ["A learned potential took the relaxation's first steps, and DFT finished it. No distortion of lower symmetry was looked for, except any that an order of spins or orbitals brings, so the crystal may be unstable against one.", "The hull is built from a list of measured and predicted phases of these elements, in the same method. Most of those were relaxed by a learned potential and then loosely by DFT, which in a few left the potential's cell as it was.", "A label such as O1 counts that element's sites, in the structure's order.", "The formation energy is relative to double hcp Pr, bcc Mo and O₂ molecules.", "Our list of phases has no other structure of this formula, so none was compared.", "Pr is calculated as trivalent, with its 4f electrons held in the core, so their moment and levels are left out. Its PAW file is pslibrary's, regenerated with an added f projector that was set by agreement with VASP.", "Holding 4f in the core leaves false steps in formation energy from one lanthanide to the next. In our tests against measurement, and relative to La₂O₃, the sesquioxides in plain r²SCAN are bound too weakly by 0.4 eV for each Pr, 0.25 for Nd and 0.1 for Sm, and too strongly by up to 0.1 for Tb to Er and 0.2 for Tm. Gd's and Lu's, with 4f in the valence, are 0.15 and 0.2 too weak on that scale. The steps are smaller in alloys. The energy above the hull mostly cancels these steps. A frozen 4f shell overstates the lanthanides' contraction. In our r²SCAN tests against measured cells, insulators' volumes were typically 2% too large with Pr or Nd and 1 to 2% too small with Dy to Tm, against 0.5% too large with Y, La or Lu. Pr's filled 4f level can really lie above the anions' bands, and narrow the gap greatly. Pr₂O₃'s measured optical gap is 3.9 eV (quoted by Boust et al., arXiv:2110.00400), while in our test HSE06 gave 5.3 with Pr's 4f shell frozen.", "The gap in r²SCAN is usually too narrow, unless a real 4f level lies inside it."], "structure": {"cell": {"a": 10.224, "c": 9.827}, "sites": [["Pr", "18f", 0.0475, 0.2578, 0.6457], ["Mo", "3a", 0, 0, 0], ["O", "18f", 0.0379, 0.2265, 0.4037], ["O", "18f", 0.0401, 0.1766, 0.8928]], "relaxed_in": "r²SCAN", "before_relaxation": {"source": "a calculated one from the Alexandria database", "space_group": "R-3", "cell": {"a": 10.275, "c": 9.874}, "sites": [["Pr", "18f", 0.0462, 0.2568, 0.6452], ["Mo", "3a", 0, 0, 0], ["O", "18f", 0.0369, 0.226, 0.4033], ["O", "18f", 0.0388, 0.1782, 0.8919]]}}, "values": {"formation_energy_eV_per_atom": -3.32, "energy_above_hull_meV_per_atom": 14, "band_gap_eV": 2.53, "gap_is_direct": false, "least_direct_gap_eV": 2.58, "density_g_per_cm3": 6.35, "volume_Å3_per_atom": 15.61, "magnetic_order_without_4f_moments": "none", "dimensions_of_bonding": 3, "is_polar": false, "nearest_neighbours_Å": {"Mo–O": 1.95, "Pr–O": 2.32}, "neighbours": {"Pr": "7 O at 2.32 to 2.75 Å", "Mo": "6 O at 1.95 Å [MoO₆ octahedron, angles 86 to 94°]", "O1": "4 Pr (1 at 2.32, 1 at 2.36 and 2 at 2.39 Å)", "O2": "1 Mo at 1.95 Å and 3 Pr (1 at 2.56, 1 at 2.57 and 1 at 2.75 Å)"}, "shortest_distances_of_other_pairs_Å": {"Pr–Mo": 3.72, "Pr–Pr": 3.74}, "lowest_mixture_of_other_formulas": [{"formula": "Pr2O3", "space_group": "Ia-3", "share_of_atoms": 0.526, "formation_energy_eV_per_atom": -3.548, "structure_is_from": "the Materials Project"}, {"formula": "Pr2MoO6", "space_group": "I4_1/acd", "share_of_atoms": 0.474, "formation_energy_eV_per_atom": -3.096}], "energy_above_that_mixture_meV_per_atom": 14}, "notes_on_the_results": {"notes": ["Through its 7 O, Pr shares edges with 8 Pr and 1 Mo, and corners with 2 Pr and 1 Mo. Through its 6 O, Mo shares edges with 6 Pr, and corners with 6 Pr.", "The relaxed crystal is itself among the listed phases, one from Alexandria.", "No moments survive from a start with parallel spins.", "The band gap is indirect, from a point near k = (0.5, −0.42, 0.17) to the zone-boundary point k = (0.5, 0.5, 0). The least direct gap lies at a point near k = (0.5, 0.27, 0.03). Here k is in the reciprocal axes of the conventional cell."]}, "run_times": {"relaxation_and_ground_state": ["The learned potential PET-OMat, first guess at the structure, which DFT may not use (19 atoms): 7 s on 4 vCPUs (Intel Xeon).", "Our DFT code, r²SCAN single point, 2 runs (19 atoms): 14 s (162 k-points) and 15 s (54 k-points, spin-polarised) on 4 vCPUs (AMD EPYC 9R45).", "Our DFT code, r²SCAN relaxation (19 atoms, 54 k-points, 8 steps): 39 s on 4 vCPUs (Intel Xeon Platinum 8259CL).", "Our DFT code, r²SCAN single point with band energies, 2 runs (19 atoms, 54 k-points): 15 s (bands at 37 k-points) and 16 s (bands at 34 k-points) on 4 vCPUs.", "Together these used 7.1 vCPU-minutes."]}}